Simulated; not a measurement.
{"formula": "NaLiRhF5", "space_group": "C2/c", "property": "refractive index and optical absorption", "method": {"name": "r²SCAN by independent particles, moved to HSE06's gap, without excitons, local fields, phonons or spin–orbit coupling", "program": "dft"}, "notes": ["If this gap lies between the filled and the empty d levels of Rh, excitations within that shell can absorb light far below it.", "The onsets share the error of HSE06's gap. In our tests on 13 compounds of Ru, Rh or Os without moments, to which it gave under 2.3 eV, HSE06's gap was always wider than the measured one, by 0.35 eV on average.", "Coordinates of k are in the reciprocal axes of the conventional cell.", "The remaining notes are on the crystal's structure and ground state.", "In our tests on compounds of Rh, Ir, Pd, Pt or Au with oxygen or a halogen, the gap in r²SCAN was typically 30 to 50% narrower than HSE06's, which may itself be too wide."], "caution": "Some of these results are doubtful; see the notes after them.", "structure": {"cell": {"a": 6.483, "b": 9.165, "c": 7.171, "beta": 112.34}, "sites": [["Na", "4e", 0, 0.3514, 0.25], ["Li", "4e", 0, 0.6883, 0.25], ["Rh", "4a", 0, 0, 0], ["F", "4e", 0, 0.0933, 0.25], ["F", "8f", 0.1243, 0.1904, 0.6208], ["F", "8f", 0.1872, 0.4403, 0.9362]], "relaxed_in": "r²SCAN", "starting_structure": "a calculated one from the Alexandria database"}, "values": {"refractive_index_at_long_wavelengths": 1.57, "electronic_permittivity": 2.47, "refractive_index_at_589_nm": 1.6, "refractive_index_at_589_nm_by_polarisation": {"along b": 1.56, "nearly perpendicular to the bc plane": 1.57, "at 4° from c": 1.66}, "birefringence_at_long_wavelengths": 0.071, "birefringence_at_589_nm": 0.097, "abbe_number": 30, "onset_of_direct_absorption_at_1_per_μm_eV": 4.23, "onset_above_band_gap_eV": 0.54, "onset_of_direct_absorption_at_10_per_μm_eV": 4.31, "direct_absorption_at_589_nm_per_μm": 0, "efficiency_of_an_ideal_solar_cell_0.5_μm_thick_by_direct_absorption_percent": 0.1}, "ground_state": {"method": "r²SCAN", "program": "dft", "energy_above_hull_meV_per_atom": 15, "magnetic_order": "none"}, "notes_on_the_results": {"notes": ["The shift to HSE06's gap, of 1.88 eV, is probably set by d or f levels. It would then be false for the other transitions, and this spectrum far from the real one.", "Every transition is moved up by 1.88 eV, which makes the least direct gap 3.71 eV, as in HSE06. That is also its band gap, to within 0.02 eV.", "The transition across r²SCAN's least direct gap, at the zone-boundary point k = (0, 1, 0), is forbidden or nearly so: its Kane energy 2|p|²/m is under 0.01 eV. No transition at that point up to 3.0 eV higher has a mean Kane energy of 1 eV.", "Direct absorption that is under 1 per μm, but can still matter in a thick piece, begins at the least direct gap of 3.71 eV.", "Some polarisation reaches 1 per μm at 4.02 eV, and at 4.64 eV all of them do, a spread of 0.62 eV. The first polarisation lies along c and the last along b, 90° apart. In between, the strongest absorption falls back to 1.3 per μm, at 4.20 eV.", "Up to 11 eV, the mean ε₂, smoothed by 0.1 eV, has peaks of 1.5 at 4.5 eV, 3.1 at 8.3 eV and 5.9 at 9.0 eV.", "The shift exceeds the gap that it corrects, so the strength of the absorption near the edge is uncertain."], "on_the_method": {"known_error": "In our test on pyrite, in which so large a shift was set by d levels, this method put the edge of absorption over 1 eV too high."}}, "run_times": {"this_property": ["HSE06 single point with band energies (16 atoms, 48 k-points, bands at 4 k-points): 26 s on 16 vCPUs (Intel Xeon).", "r²SCAN single point with independent-particle optics (16 atoms, 100 k-points, 119 bands, k·p interpolation between the k-points): 47 s on 4 vCPUs (Intel Xeon).", "r²SCAN single point with independent-particle optics (16 atoms, 100 k-points, 1 k-point for the optics, 33 empty bands): 18 s on 4 vCPUs (Intel Xeon).", "Together these used 11 vCPU-minutes."]}}